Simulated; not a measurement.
{"formula": "ScAgSn", "space_group": "F-43m", "property": "relaxed structure and formation energy", "method": {"name": "r²SCAN", "program": "dft", "known_error": "On alloys and other crystals with few anions or none in our tests, it missed measured formation enthalpies by 0.05 eV per atom and volumes by 1.5% on average. Its competing phases and elements may have used any of our builds. Put on one zero, their energies agreed within 0.13 meV per atom in nine of ten, but about one magnetic run in fifty ended in another state."}, "notes": ["A learned potential took the relaxation's first steps, and DFT finished it. No distortion of lower symmetry was looked for, except any that an order of spins or orbitals brings, so the crystal may be unstable against one.", "The values with spin–orbit coupling rest on a further run, with no atom moved. All the others leave it out.", "The hull is built from a list of measured and predicted phases of these elements, in the same method. Most of those were relaxed by a learned potential and then loosely by DFT, which in a few left the potential's cell as it was.", "In our tests the cohesive energies of 22 transition metals missed by 0.4 eV per atom on average, and a compound carries its elements' errors in proportion.", "The formation energy is relative to hcp Sc (ferromagnetic in r²SCAN, unlike the real metal; the moments lower that metal by about 40 meV per Sc atom), fcc Ag and grey Sn.", "r²SCAN puts grey tin, the reference for Sn, about 0.1 eV per atom too far below white tin, the metal (against the real difference in Mehl et al., arXiv:2010.07168). So a metal's formation energy can be about 0.1 eV too high for each Sn atom, as our fit to measured intermetallics also finds, with a wide scatter. That changes its energy above the hull only where elemental Sn is a competing phase."], "caution": "Some of these results are doubtful; see the notes after them.", "structure": {"cell": {"a": 6.48}, "sites": [["Sc", "4a", 0, 0, 0], ["Ag", "4c", 0.25, 0.25, 0.25], ["Sn", "4b", 0.5, 0.5, 0.5]], "relaxed_in": "r²SCAN", "before_relaxation": {"source": "a calculated one from the Alexandria database", "space_group": "F-43m", "cell": {"a": 6.52}, "sites": [["Sc", "4a", 0, 0, 0], ["Ag", "4c", 0.25, 0.25, 0.25], ["Sn", "4b", 0.5, 0.5, 0.5]]}}, "values": {"formation_energy_eV_per_atom": -0.478, "energy_above_hull_meV_per_atom": 21, "cohesive_energy_eV_per_atom": 3.86, "band_gap_eV": 0.0, "states_at_fermi_level_per_eV_per_atom": 0.12, "unenhanced_sommerfeld_coefficient_mJ_per_K2_per_mol_of_atoms": 0.29, "density_g_per_cm3": 6.63, "volume_Å3_per_atom": 22.68, "magnetic_order": "none", "formation_energy_with_spin_orbit_eV_per_atom": -0.48, "band_gap_with_spin_orbit_eV": 0.0, "states_at_fermi_level_with_spin_orbit_per_eV_per_atom": 0.13, "dimensions_of_bonding": 3, "is_polar": false, "nearest_neighbours_Å": {"Ag–Sn": 2.81, "Sc–Ag": 2.81}, "neighbours": {"Sc": "4 Ag at 2.81 Å and 6 Sn at 3.24 Å", "Ag": "4 Sc at 2.81 Å and 4 Sn at 2.81 Å", "Sn": "4 Ag at 2.81 Å and 6 Sc at 3.24 Å"}, "lowest_mixture_of_other_formulas": [{"formula": "ScSn", "space_group": "I4_1/amd", "share_of_atoms": 0.667, "formation_energy_eV_per_atom": -0.695, "structure_is_by_analogy": true}, {"formula": "Ag", "share_of_atoms": 0.333}], "energy_above_that_mixture_meV_per_atom": -14}, "measured": ["Measured on ScAgSn (P-62m): volume 20.94 Å³/atom (293 K, diffraction)."], "notes_on_the_results": {"notes": ["The states at the Fermi level are averaged over about 0.1 eV. Its bands overlap so little that this average may be what gives it most of them, so they and the Sommerfeld coefficient are only rough.", "The crystal lies 21 meV per atom above another structure of this formula, one built by analogy with a form of LuAgSn, in space group P6_3mc. That structure has a formation energy of −0.499 eV per atom and 21.5 Å³ per atom, and is listed with 6 atoms in its primitive cell. On its own mesh of k-points, that structure's gap is zero in r²SCAN.", "Another structure of this formula, a measured one (COD 4307155) in space group Ima2, lies 12 meV per atom below the crystal.", "No lower state came from starting with parallel spins.", "It has no gap, as the valence and conduction bands overlap, by at least 0.13 eV.", "With spin–orbit coupling it has no gap, as the valence and conduction bands overlap by at least 0.17 eV. Without it there is none, as they overlap by at least 0.13 eV. The two overlaps come from different k-points, so a change in them needn't all be the coupling's.", "Its bands, in r²SCAN, touch or overlap only slightly, and that functional can close a real gap."]}, "run_times": {"relaxation_and_ground_state": ["The learned potential PET-MAD, first guess at the structure, which DFT may not use (3 atoms): 12 s on 4 vCPUs (AMD EPYC).", "r²SCAN single point, 4 runs (3 atoms): from 5 s (5×5×5 k-mesh, spin-polarised) to 11 s (8×8×8 k-mesh, spin-polarised, light settings) on 4 vCPUs (Intel Xeon), summing to 29 s.", "r²SCAN relaxation, 2 runs (3 atoms): 11 s (8×8×8 k-mesh, 4 steps) and 20 s (15×15×15 k-mesh, 2 steps) on 4 vCPUs (Intel Xeon).", "r²SCAN single point with band energies, 3 runs (3 atoms, 9×9×9 k-mesh): from 7 s (bands at 12 k-points) to 14 s (bands at 333 k-points) on 4 vCPUs (Intel Xeon), summing to 31 s.", "r²SCAN single point with density of states (3 atoms, 2,000 k-points): 15 s on 4 vCPUs (Intel Xeon).", "r²SCAN+SOC single point with density of states (3 atoms, 2,000 k-points): 7 s on 16 vCPUs (Intel Xeon).", "r²SCAN+SOC single point with band energies (3 atoms, 2,000 k-points, bands at 9 k-points): 33 s on 4 vCPUs (Intel Xeon).", "Together these used 12 vCPU-minutes."]}}